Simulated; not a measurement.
{"formula": "La2ZnBi4", "space_group": "P-4m2", "property": "optical response and colour of a metal", "method": {"name": "r²SCAN+rVV10", "program": "dft", "known_error": "In our tests on 21 metals, its reflectance near 633 nm missed the measured one by 4 percentage points in the median, but by 19 to 28 in copper, TiN and AuAl₂, and in an earlier test by 38 in VN."}, "notes": ["The spectrum is that of independent particles, without local fields or spin–orbit coupling. The free electrons' damping isn't calculated, but taken as 0.1 eV. The transitions between bands are smeared by 0.1 eV, and their lifetimes, which would smooth peaks and dips, are left out.", "A reflectance is a flat surface's at normal incidence, and the colour is that of its mirror reflection in daylight. They and ε are means over polarisations. The film is free-standing and has that mean ε, and the sunlight is AM1.5G. The sphere is far smaller than the wavelength, and a value for a range is a mean over photon energy.", "r²SCAN+rVV10 misplaces the f levels of La, so the transitions from or to them are unreliable.", "The lowest plasmon is taken as the first energy at which ε₁ rises through zero with an ε₂ under 2, or under 5 if that zero is sharp. The strongest peak of energy loss can lie far higher. Over 8 eV ε₁ often grazes zero, so the plasmon can be many eV wide, and another zero could have counted. Its energy hasn't been tested against measurement."], "values": {"unscreened_plasma_energy_of_free_electrons_eV": 4.69, "least_unscreened_plasma_energy_over_polarisations_eV": 2.19, "polarisation_of_plasmon_and_onset": "across c", "lowest_plasmon_eV": 13.15, "interband_onset_eV": null, "reflectance_percent": {"450 nm": 50, "550 nm": 47, "633 nm": 46, "650 nm": 46}, "permittivity_at_633_nm": {"ε1": 8.2, "ε2": 16}, "interband_ε2": {"0.5 eV": 39, "0.75 eV": 18, "1 eV": 10, "1.25 eV": 9.1, "1.5 eV": 10, "2 eV": 16, "3 eV": 19, "5 eV": 6.8}, "colour_CIELAB": {"L*": 74, "a*": 0, "b*": -3, "C*": 3}, "sunlight_absorbed_by_an_opaque_piece_percent": 47, "daylight_through_a_10_nm_film_percent": 25, "width_of_hyperbolic_range_eV": 0.13, "absorption_of_a_small_sphere_in_water_um2_per_um3": {"400 to 700 nm": 12, "700 to 1350 nm": 7.5}, "mean_interband_ε2_from_800_to_2500_nm": 15}, "structure": {"cell": {"a": 4.578, "c": 10.152}, "sites": [["La", "2g", 0, 0.5, 0.2398], ["Zn", "1a", 0, 0, 0], ["Bi", "1c", 0.5, 0.5, 0.5], ["Bi", "1d", 0, 0, 0.5], ["Bi", "2g", 0, 0.5, 0.8482]], "relaxed_in": "r²SCAN+rVV10", "starting_structure": "a calculated one from the Materials Project"}, "ground_state": {"method": "r²SCAN+rVV10", "program": "dft", "energy_above_hull_meV_per_atom": 0, "magnetic_order": "none"}, "notes_on_the_results": {"notes": ["The free electrons' plasma energy is 4.69 eV (5.5 across c and 2.2 along c). The plasmon is given for light polarised across c, where the crystal conducts best. That polarisation's ε₁ first rises through zero at 1.45 eV, but with an ε₂ of 9.9 that is too damped to count as a plasmon. The lowest zero that is sharp, or has little loss, is the plasmon at 13.15 eV.", "Up to 8 eV, the mean ε₂ of the transitions between bands has a local peak of 19 at 3.0 eV. For light polarised across c, the ε₂ of the transitions between bands is already over 1 at 0.3 eV, the lowest energy that is looked at, so no onset is given. A clear window, in which it stays under 1 just above the plasmon, is looked for only where the plasmon lies under 5 eV.", "Between 0.5 and 5 eV, a small sphere of it in water absorbs with its most prominent peak at 1.36 eV, where its cross-section for each volume is 12 μm² per μm³ and ε is −3.5 + 9.0i for the polarisation that absorbs most. By 5 eV that cross-section has risen further, to 73. The sphere's plasmon needs ε₁ near −3.5 and a small ε₂.", "From 0.62 eV to 0.75 eV the crystal is hyperbolic: ε₁ is negative for one polarisation and positive for another, and in both larger in size than ε₂. The loss matters least at 0.68 eV, where ε is −73 + 37i across c and 15 + 14i along c. Its lower end is set by the positive ε₁, and just beyond it ε is 12 + 12i along c. Its upper end is set by the positive ε₁, and just beyond it ε is 16 + 16i along c."]}, "run_times": {"this_property": ["r²SCAN+rVV10 single point with independent-particle optics (7 atoms, 294 k-points, 82 empty bands): 51 min on 4 vCPUs (AMD EPYC)."]}}